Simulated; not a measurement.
{"formula": "K2Ag4S3", "space_group": "C2/m", "property": "Seebeck coefficient against doping and temperature", "of": {"carriers": "holes"}, "method": {"name": "Boltzmann equation at a constant relaxation time, on HSE06's bands with spin–orbit coupling, as our own script fitted them to its levels and r²SCAN's", "program": "The DFT code and BoltzTraP2 26.3.1", "known_error": "In our tests on 16 doped crystals with gaps under 1 eV in r²SCAN, it missed 66 measured coefficients by 20 μV/K in the median, and nine in ten by under 70. Our checks add no k-points between the lines that a note describes, so a value can occasionally be off by several times what they show, above all where many bands cross near an edge, as in a supercell."}, "notes": ["Each mass is that of one parabolic band with as many holes and the same conductivity or Seebeck coefficient. Those are of the holes alone, and count the undoped crystal's own among them.", "While one sign of carrier conducts, the coefficient depends on how the relaxation time changes with energy, and not on its length. The second set of values has scattering in proportion to the density of states, which in doped crystals missed measurements by more, nearly always falling short, and sometimes had the wrong sign.", "The highest power factor is sought among the dopings of 10¹⁷ to 10²¹ per cm³ that give the coefficient the carriers' own sign, and leave the Fermi level within 0.5 eV of the gap.", "Doping only moves the Fermi level in the static crystal's bands, which is crude at 10²¹ per cm³. Phonon drag and polarons are left out, and whether the crystal can be so doped or so heated isn't calculated.", "The remaining notes are on the crystal's structure and ground state.", "r²SCAN puts Cu's and Ag's filled d levels too high, so such a compound's gap is typically 0.6 to 1.1 eV too narrow, and can close."], "caution": "Some of these results are doubtful; see the notes after them.", "values": {"net_doping_per_cm3": [1e+18, 1e+19, 1e+20, 1e+21], "seebeck_coefficient_microvolt_per_K": {"300 K": [480, 287, 121, 22], "600 K": [569, 372, 182, 43], "900 K": [529, 415, 222, 67]}, "seebeck_coefficient_with_scattering_by_density_of_states_microvolt_per_K": {"300 K": [420, 228, 84, -19], "600 K": [521, 325, 146, -6], "900 K": [338, 370, 181, 10]}, "seebeck_coefficient_by_axis_microvolt_per_K": {"best conducting": {"300 K": [481, 287, 123, 25], "600 K": [572, 375, 185, 47], "900 K": [577, 420, 226, 71]}, "second": {"300 K": [488, 294, 123, -8], "600 K": [563, 366, 170, -1], "900 K": [389, 394, 198, 18]}, "third": {"300 K": [442, 246, 57, null], "600 K": [501, 304, 107, null], "900 K": [-79, 334, null, null]}}, "conductivity_over_relaxation_time_1e18_per_ohm_m_s": {"300 K": [0.057, 0.57, 5.2, 30], "600 K": [0.05, 0.5, 4.8, 30], "900 K": [0.05, 0.44, 4.2, 28]}, "conductivity_over_relaxation_time_by_axis_1e18_per_ohm_m_s": {"best conducting": {"300 K": [0.14, 1.4, 13, 83], "600 K": [0.13, 1.3, 12, 81], "900 K": [0.12, 1.1, 11, 76]}, "second": {"300 K": [0.023, 0.23, 2.2, 8.0], "600 K": [0.021, 0.2, 1.9, 7.2], "900 K": [0.021, 0.17, 1.6, 6.7]}, "third": {"300 K": [0.0065, 0.062, 0.4, null], "600 K": [0.0037, 0.036, 0.26, null], "900 K": [0.0048, 0.023, null, null]}}, "undoped_seebeck_coefficient_microvolt_per_K": {"600 K": -52, "900 K": -10}, "undoped_seebeck_coefficient_with_scattering_by_density_of_states_microvolt_per_K": {"600 K": -522, "900 K": -327}, "undoped_seebeck_coefficient_by_axis_microvolt_per_K": {"best conducting": {"600 K": 310, "900 K": 264}, "second": {"600 K": -470, "900 K": -348}, "third": {"600 K": -722, "900 K": -533}}, "undoped_conductivity_over_relaxation_time_1e18_per_ohm_m_s": {"600 K": 0.0008, "900 K": 0.023}, "undoped_conductivity_over_relaxation_time_by_axis_1e18_per_ohm_m_s": {"best conducting": {"600 K": 0.0014, "900 K": 0.042}, "second": {"600 K": 0.00061, "900 K": 0.018}, "third": {"600 K": 0.00038, "900 K": 0.01}}, "undoped_carriers_of_each_sign_per_cm3": {"600 K": 7000000000000000.0, "900 K": 2.4e+17}, "fermi_level_below_the_valence_band_top_eV": {"300 K": [-0.08, -0.02, 0.07, 0.35], "600 K": [-0.22, -0.1, 0.04, 0.34], "900 K": [-0.37, -0.2, 0.0, 0.32]}, "conductivity_mass_in_electron_masses": {"300 K": [0.49, 0.5, 0.54, 0.92], "600 K": [0.56, 0.56, 0.59, 0.95], "900 K": [0.63, 0.64, 0.66, 1.0]}, "seebeck_mass_in_electron_masses": {"300 K": [0.9, 0.92, 0.98, 0.75], "600 K": [0.9, 0.9, 0.88, 0.72], "900 K": [0.85, 0.85, 0.83, 0.77]}, "highest_power_factor_over_relaxation_time_1e10_W_per_m_K2_s": {"300 K": 7.7, "600 K": 16, "900 K": 22}, "doping_at_that_power_factor_per_cm3": {"300 K": 8e+19, "600 K": 1e+20, "900 K": 2e+20}, "seebeck_coefficient_at_that_power_factor_microvolt_per_K": {"300 K": 133, "600 K": 167, "900 K": 172}, "gap_of_these_bands_eV": 0.88}, "structure": {"cell": {"a": 17.573, "b": 4.265, "c": 11.586, "beta": 108.25}, "sites": [["K", "4i", 0.1679, 0, 0.3404], ["K", "4i", 0.3134, 0, 0.1587], ["Ag", "4i", 0.092, 0, 0.0111], ["Ag", "4i", 0.0888, 0, 0.5848], ["Ag", "4i", 0.4777, 0, 0.8677], ["Ag", "4i", 0.4868, 0, 0.6223], ["S", "4i", 0.0332, 0, 0.7753], ["S", "4i", 0.3378, 0, 0.886], ["S", "4i", 0.354, 0, 0.4595]], "relaxed_in": "r²SCAN", "starting_structure": "a measured one from the Crystallography Open Database"}, "ground_state": {"method": "r²SCAN", "program": "dft", "energy_above_hull_meV_per_atom": 0, "magnetic_order": "none"}, "notes_on_the_results": {"notes": ["The bands are r²SCAN's, corrected by a fit to HSE06's own levels at 36 k-points. Near the edges the fit misses a point that is left out of it by about 4 meV, on average.", "The bands have a gap of 0.88 eV, against a gap of 0.37 eV in r²SCAN with spin–orbit coupling. HSE06 was made self-consistent on a thin k-mesh, which can widen a narrow gap by about 0.05 eV.", "Within 0.3 eV of their top, the valence bands have maxima at Γ (one valley) and at the zone-boundary point k = (0, 0, 0.5) (one valley, 0.25 eV lower). Here k is in the reciprocal axes of the conventional cell. Valleys with a barrier of under 15 meV between them count as one. Where two bands cross, the interpolation can make the crossing look like a valley.", "The sums count the calculated bands' states within 1.2 eV of the band edges, with BoltzTraP2's limit on the Fermi function's argument (fd._FD_XMAX) set to 60. For the second set, our script finds the mean squared velocity at each energy in bins of 0.005 meV, on up to eight randomly shifted k-meshes.", "BoltzTraP2 interpolated the bands from 396 k-points that symmetry leaves distinct, and misses further points near the edges by about 1 meV. The crystal's lattice planes lie up to 11.0 Å apart, so each k-point near a band edge was put on a line of 12 across the zone, at right angles to those planes. As a check, the sums were repeated with lines of half as many, and with a Fourier series that is smoother from one line to the next, each time with other random shifts. That changes the given tables of Seebeck coefficients and conductivities by 4% or less, with a coefficient's size taken as at least 86 μV/K and at most 500. The values along an axis are null wherever it conducts under 2% as well as the best, since the fit's errors of a few meV can exceed the bands' own dispersion along it.", "The undoped crystal's own electrons and holes change the coefficient by 10 μV/K or more up to 10¹⁸ per cm³ at 900 K, and the second set's often at heavier doping and lower temperature too. Those values hang on the gap, and on giving electrons and holes the same relaxation time.", "The undoped values hang on the gap, and the coefficient above all on the assumption that electrons and holes have the same relaxation time. At 600 K they hold only for a perfect crystal, since a real one's defects can outnumber so few carriers. At 300 K so few carriers cross the gap that they aren't given.", "The values without an axis are for grains of all orientations side by side. In so low a symmetry the axes are the conductivity's principal ones, which are found anew at each doping and temperature. It can conduct under 5% as well along the third as it does at best, so the coefficient there is of little use, and a few carriers of the other sign can set it."]}, "run_times": {"this_property": ["r²SCAN+SOC single point with band energies, 6 runs (18 atoms, 60 k-points): from 34 s (bands at 6 k-points) to 1.7 min (bands at 71 k-points) on 16 vCPUs (Intel Xeon), summing to 6.2 min.", "Gaussian-process model of a hybrid's correction to the bands, 3 runs: 2 to 3 s each on 4 vCPUs (Intel Xeon), summing to 7 s.", "HSE06+SOC single point with band energies, 4 runs (18 atoms, 10 k-points, light settings): from 87 s to 2.0 min (both of those: bands at 6 k-points) on 32 vCPUs (Intel Xeon), summing to 7.3 min.", "r²SCAN+SOC single point with band energies, 3 runs (18 atoms, 60 k-points): from 56 s (bands at 55 k-points) to 2.1 min (bands at 56 k-points) on 16 vCPUs (Intel Xeon), summing to 5.0 min.", "BoltzTraP2, band interpolation and Boltzmann transport, 3 runs (18 atoms, 10 bands): from 7 s to 8 s (both of those: 396 irreducible k-points) on 4 vCPUs (AMD EPYC), summing to 23 s.", "BoltzTraP2, band interpolation and search for valleys (18 atoms, 10 bands, 236 irreducible k-points): 3 s on 4 vCPUs (AMD EPYC).", "Together these used 6.9 vCPU-hours."]}}